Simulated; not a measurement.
{"property": "capture of carriers at a defect's level", "host": "silicon", "formula": "Si", "space_group": "Fd-3m", "defect": "Au on a site of Si next to In on a site of Si", "symbol": "Au_Si–In_Si", "level": "(+1/0)", "series": ["Capture at the levels of Au_Si–In_Si in silicon", "Capture at the (+1/0) level of Au_Si in silicon, alone and with a neighbouring defect", "Capture at the (+1/0) level of In_Si in silicon, alone and with a neighbouring defect"], "method": "Every value is calculated by DFT, and not measured, in our plane-wave PAW DFT code. Each is under its method's name: the screened hybrid HSE06; DD-r²SCAN, which is r²SCAN with a share of 1/ε∞ = 0.089 of unscreened exact exchange; the middle-range hybrid HISS; or plain r²SCAN, whose gap is too narrow. The cell has 216 sites, on r²SCAN's lattice, with a shifted 2×2×2 k-mesh and smooth cutoffs centred on 330 eV (HSE06 and HISS) and 420 eV (DD-r²SCAN and r²SCAN). Each charge's start came from a search of many sites, shapes and spins in r²SCAN and HSE06, on an earlier build. HSE06 relaxed those starts. To find two states that a downhill path joins, one charge's structure is then given the other charge and relaxed. Each method relaxed both states at those spins, and followed each along the line through the minima, with closed shells kept unpolarised. Lower electronic states were searched for at both minima's structures, and not at the other points. The points take a looser SCF tolerance than the default, which moved a test's energy by under 0.2 meV. Where the carrier leaves its orbital on the defect, the difference of the two curves is extended as a straight line. Levels have Kumagai and Oba's correction (Phys. Rev. B 89, 195205), and count from that method's own band edges. Cross-sections follow Alkauskas, Yan and Van de Walle (Phys. Rev. B 90, 075202), on each method's anharmonic curves. All take HSE06's electron–phonon coupling with the bands within 26 meV of the edge, uncorrected for the cell's charge, and a point charge's Sommerfeld factor at HSE06's harmonic mean mass. That analysis is by our own code. There is no spin–orbit coupling, dispersion term, vibrational entropy or narrowing of the gap by vibrations.", "lab_check": {"result": "This kind missed most of the marks that were set before it was compared with measurements. Only its levels passed. The figures are HSE06's, mostly for Si, Ge and GaN, and no gate oxide or silicon nitride was checked.", "levels": "Passed in HSE06 and DD-r²SCAN, and missed in the other two. 55 of 57 were found, and missed by 0.13 eV on average (10% of the gap), and by up to 0.67. DD-r²SCAN's missed by 0.13, HISS's by 0.18 and r²SCAN's by 0.28. Differences within a host missed by 0.14 eV, which is 90% of their mean size, though those over 0.2 eV had the right sign in 93% of pairs. The only three in oxides (Ga₂O₃ and ZnO) were all about 0.4 eV too shallow (34 to 71% of their depth). HSE06's gaps of GaN and AlN are 8% too narrow, and the other hybrids' 5 to 16% too wide. Oxides' gaps may be further off.", "relaxation_energies": "Missed. 20 were too large by 0.17 eV on average (53% of the measured mean), as an offset and not a factor, and the other hybrids' were larger still. In GaN about 0.07 eV of that comes from how the measured ones are defined. Changes within a host were good to 28%, and those over 0.1 eV had the right sign in 96% of pairs. Ten phonon energies were 37% too low, largely as they leave out the ions beyond the cell.", "light": "Missed. All 16 energies were too low, by 0.45 eV on average (17%; DD-r²SCAN's missed by 12% and HISS's by 11%) and by up to 1.3 in ZnO, though changes over 0.2 eV within a host all had the right sign. Ten widths in GaN were within 11% on average, but their order was unreliable.", "cross_sections": "Missed badly. 30 of 44 got a value. The 16 that release under three times their relaxation energy were off by a median factor of 10, and by up to 10⁵. The other 14 were off by a median factor of about 6,000, and by up to 10¹⁰ or more, nearly all too low, as were all 7 at attractive centres.", "barriers": "Missed. The cross-sections' own had a value for only 11, which missed by 0.02 eV on average, or as much as their size. Of the 16 classical barriers on the curves, 8 were under 0.1 eV, and the rest were 0.12 to 2.3 eV. So a high barrier or a small cross-section here doesn't show that the real capture is slow."}, "known_error": "A random sample, of 69 levels of 25 defects, was repeated in HSE06 in a cell about twice as large, at one k-point. In gaps over 2 eV the levels moved by 0.3% of the gap on average, the relaxation energies by 1.5% of their mean and the barriers by 5% of theirs. In narrower gaps those were 1.3%, 7% and 27%, the last mostly in a few cases. Cross-sections typically moved under twofold, but at worst by over 10⁵ (in Ge). By the later, fuller set of those repeats, about one in nine distances between the minima, and one in seven Huang–Rhys factors, moved by 10% or more. Searching 26 crossings in all coordinates changed their barriers by about 20% of their mean, and lowered 5 by over 0.1 eV. In a small cell, VASP's HSE06 repeated 172 sums of the two relaxation energies to 0.3% of their mean in the wider gaps, and to 0.5% in the narrower. In one more it ended in another electronic state, and was 55% higher. A barrier that rests on an extended curve is rough. Searching 61 defects again, with three times the random moves, found a lower state at 7 of their 183 stable charges (4%).", "definitions": "Q is the mass-weighted distance along the straight line from the higher charge's minimum (x = 0) to the lower's (x = 1). A charge's relaxation energy is its energy at the other's structure above its own minimum. Its phonon energy is from the cell's curvature along Q about that minimum, and its Huang–Rhys factor counts the phonons in its relaxation. A barrier on the curves is the least classical energy at which the two states meet, with the carrier at its band's edge. Tunnelling or a crossing off the line can make a real activation energy far lower, and a repulsive centre's field adds to it. Marcus's is (released − λ)²/4λ, for the mean relaxation energy λ, where the two are within twofold. A capture is inverted if it releases more than the final charge's relaxation energy. Light's energies are vertical ones, between the level and that band's edge. They're given where they lie in the gap and both charges keep the carrier on the defect, and don't show that it glows. A width is at half height, for a Gaussian. It takes one vibration along the line for all those in the cell, and so is narrower than they would give wherever soft and stiff ones both take part. A cross-section is for direct capture by many phonons alone, into one final structure, and is the coefficient over √(3kT/m), with the density-of-states mass. It leaves out capture through excited or hydrogen-like states, other vibrations, Auger capture and light, so a real one can be far larger. The carrier is taken to be in its band, though many oxides trap holes by themselves. A host's atom between the sites, with an empty site beside it, has sometimes just swung aside by about 1 Å, with its bonds whole. A small v is a vacancy.", "notes_with_values_in_HSE06_unless_they_name_another_method": ["Some of these results are doubtful; see the notes after them."], "band_gap_eV": {"HSE06": 1.14, "DD-r²SCAN": 1.15, "HISS": 1.42, "r²SCAN": 0.77}, "level_above_valence_band_eV": {"HSE06": 0.2, "DD-r²SCAN": 0.19, "HISS": 0.24, "r²SCAN": 0.12}, "distance_between_the_minima_u½Å": {"HSE06": 1.82, "DD-r²SCAN": 1.59, "HISS": 1.98, "r²SCAN": 0.94}, "longest_move_of_an_atom_Å": {"HSE06": 0.09, "DD-r²SCAN": 0.08, "HISS": 0.11, "r²SCAN": 0.05}, "states": [{"charge": 1, "net_spin_μB": 1, "structure_in_HSE06": "One Au lies 0.34 Å from a 4-fold site of Si, with 3 Si at 2.41 to 2.44 Å and 1 In at 2.74 Å. One In lies on a 4-fold site of Si, with 3 Si at 2.53 to 2.54 Å and 1 Au at 2.74 Å. Those two atoms are 2.74 Å apart.", "relaxation_energy_eV": {"HSE06": 0.07, "DD-r²SCAN": 0.05, "HISS": 0.09, "r²SCAN": 0.02}, "phonon_energy_meV": {"HSE06": 14, "DD-r²SCAN": 14, "HISS": 15, "r²SCAN": 15}, "Huang_Rhys_factor": {"HSE06": 4.7, "DD-r²SCAN": 3.6, "HISS": 6.2, "r²SCAN": 1.5}}, {"charge": 0, "net_spin_μB": 2, "structure_in_HSE06": "One Au lies 0.37 Å from a 4-fold site of Si, with 3 Si at 2.41 Å and 1 In at 2.76 Å. One In lies on a 4-fold site of Si, with 3 Si at 2.53 Å and 1 Au at 2.76 Å. Those two atoms are 2.76 Å apart.", "relaxation_energy_eV": {"HSE06": 0.08, "DD-r²SCAN": 0.07, "HISS": 0.11, "r²SCAN": 0.03}, "phonon_energy_meV": {"HSE06": 14, "DD-r²SCAN": 15, "HISS": 15, "r²SCAN": 17}, "Huang_Rhys_factor": {"HSE06": 5.7, "DD-r²SCAN": 4.6, "HISS": 7.0, "r²SCAN": 1.8}}], "electron_capture": {"reaction": "Au_Si–In_Si(+1) + e⁻ → Au_Si–In_Si(0)", "centre": "attractive", "energy_released_eV": {"HSE06": 0.94, "DD-r²SCAN": 0.95, "HISS": 1.18, "r²SCAN": 0.66}, "barrier_rests_on_an_extended_curve_in": "HSE06 and r²SCAN", "barrier_on_the_curves_eV": {"HSE06": "over 2.5", "DD-r²SCAN": "over 2.5", "HISS": "over 2.5", "r²SCAN": "1.8 to over 2.5, by where the extension begins"}, "Marcus's_barrier_eV": {"HSE06": "over 2.5", "DD-r²SCAN": "over 2.5", "HISS": "over 2.5", "r²SCAN": "over 2.5"}, "emitted_light_eV": {"HSE06": 0.85, "DD-r²SCAN": 0.89, "HISS": 1.07, "r²SCAN": 0.63}, "its_width_at_0_K_eV": {"HSE06": 0.08, "DD-r²SCAN": 0.08, "HISS": 0.09, "r²SCAN": 0.06}, "absorbed_light_that_frees_the_carrier_eV": {"HSE06": 1.0, "DD-r²SCAN": 1.01, "HISS": 1.27, "r²SCAN": 0.68}, "doubts_on_the_cross_section": "In HSE06 the capture releases over three times its relaxation energy, where one vibration gives far too little, and other routes usually take over. An attractive centre often captures much faster through its hydrogen-like states.", "direct_multiphonon_cross_section_at_300_K_cm²": {"HSE06": "under 1e-24", "DD-r²SCAN": "under 1e-24", "HISS": "under 1e-24"}, "in_HSE06": {"coupling_eV_per_u½Å": 0.003, "coupling_taken_at": "Au_Si–In_Si(0)", "Sommerfeld_factor_at_300_K": 7.4}}, "hole_capture": {"reaction": "Au_Si–In_Si(0) + h⁺ → Au_Si–In_Si(+1)", "centre": "neutral", "energy_released_eV": {"HSE06": 0.2, "DD-r²SCAN": 0.19, "HISS": 0.24, "r²SCAN": 0.12}, "barrier_rests_on_an_extended_curve_in": "HSE06, DD-r²SCAN and HISS", "barrier_on_the_curves_eV": {"HSE06": 0.15, "DD-r²SCAN": 0.19, "HISS": "0.1 to 0.2, by where the extension begins", "r²SCAN": "not found, as the level stops moving"}, "Marcus's_barrier_eV": {"HSE06": 0.06, "DD-r²SCAN": 0.07, "HISS": 0.06, "r²SCAN": 0.07}, "emitted_light_eV": {"HSE06": 0.14, "DD-r²SCAN": 0.14, "HISS": 0.15, "r²SCAN": 0.09}, "its_width_at_0_K_eV": {"HSE06": 0.05, "DD-r²SCAN": 0.05, "r²SCAN": 0.03}, "absorbed_light_that_frees_the_carrier_eV": {"HSE06": 0.29, "DD-r²SCAN": 0.26, "HISS": 0.35, "r²SCAN": 0.15}, "doubts_on_the_cross_section": "In HSE06 the capture releases over three times its relaxation energy, where one vibration gives far too little, and other routes usually take over.", "direct_multiphonon_cross_section_at_300_K_cm²": {"HSE06": 1.4e-15, "DD-r²SCAN": 5.4e-16}, "its_range_among_the_hybrids_in_decades": 0.4, "in_HSE06": {"coupling_eV_per_u½Å": 0.022, "coupling_taken_at": "Au_Si–In_Si(+1)", "Sommerfeld_factor_at_300_K": 1.0, "coefficient_at_300_K_cm³_per_s": 2.2e-08, "cross_section_cm²": {"150 K": 1.9e-16, "450 K": 3.9e-15}, "its_activation_energy_near_300_K_eV": 0.07}}, "agreement_between_methods": {"the_level_lies": {"in the gap's lower half": "HSE06, DD-r²SCAN, HISS and r²SCAN"}, "the_lower_barrier_on_the_curves_is": {"the hole's": "HSE06 and DD-r²SCAN"}, "the_electron's_capture_is": {"inverted": "HSE06, DD-r²SCAN, HISS and r²SCAN"}, "the_hole's_capture_is": {"inverted": "HSE06, DD-r²SCAN, HISS and r²SCAN"}, "range_of_λ_among_the_hybrids_as_percent_of_its_mean": 48}, "atoms_in_HSE06": {"orbital_that_takes_the_carrier": "By Löwdin's projections at x = 0.5 and one k-point, which can make like atoms differ, it has 24% on Si3 (mostly p), 9% on Si2 (mostly p) and 8% on Au1 (mostly d), and 17% on the half of the atoms that is furthest from the defect.", "bonds_and_near_distances_that_change_most_Å_from_+1_to_0": ["Si3–Au1 2.439 → 2.406", "Si7–Si2 2.372 → 2.339", "Si8–Si3 2.368 → 2.339", "Si10–Si8 2.380 → 2.352", "Si9–Si7 2.377 → 2.352", "Si2–Au1 2.421 → 2.406"], "columns": "atom | place at x = 0, in Å from the defect's middle | move to x = 1, in Å | moments at x = 0 and 1, in μB", "nearest_atoms": ["Au1 | 0.82 0.80 0.76 | -0.03 0.02 0.09 | 0.17 0.36", "In1 | -0.82 -0.80 -0.76 | 0.03 0.02 0.00 | 0.02 0.03", "Si1 | 2.02 2.08 -0.90 | -0.02 -0.06 0.04 | 0.17 0.21", "Si2 | 1.95 -0.86 2.11 | 0.05 -0.02 -0.07 | 0.09 0.21", "Si3 | -0.85 1.98 2.08 | -0.05 0.04 -0.03 | 0.05 0.21", "Si4 | -2.23 -2.21 0.80 | 0.01 0.02 -0.01 | 0.04 0.03", "Si5 | -2.22 0.77 -2.19 | 0.00 0.00 0.02 | 0.01 0.03", "Si6 | 0.75 -2.20 -2.18 | 0.00 0.00 0.01 | 0.00 0.03", "Si7 | 3.29 -2.12 0.61 | 0.05 -0.04 0.00 | 0.01 0.04", "Si8 | -2.13 3.31 0.60 | -0.05 0.04 0.01 | 0.01 0.04", "Si9 | 4.66 -3.48 2.00 | 0.03 -0.03 -0.01 | 0.01 0.03", "Si10 | -3.50 4.68 2.00 | -0.03 0.03 0.00 | 0.00 0.03"]}, "curves_in_HSE06": {"columns": "x | Q in u½Å | the cell's energy in eV above its own minimum, of Au_Si–In_Si(+1) | of Au_Si–In_Si(0). Brackets mark a point that the curve leaves out, as one charge's electrons are changing their state there or before it, and a dash one that wasn't obtained.", "points": ["-5.64 | -10.25 | 2.567 | (3.445)", "-4.09 | -7.44 | 1.387 | 2.094", "-2.70 | -4.91 | 0.605 | 1.125", "-1.37 | -2.49 | 0.152 | 0.465", "0.00 | 0.00 | 0.000 | 0.083", "0.25 | 0.45 | 0.005 | 0.047", "0.50 | 0.91 | 0.018 | 0.021", "0.75 | 1.36 | 0.040 | 0.005", "1.00 | 1.82 | 0.065 | 0.000", "2.30 | 4.18 | (0.151) | 0.139", "3.71 | 6.74 | – | 0.596", "5.16 | 9.38 | – | 1.400", "6.67 | 12.13 | – | 2.608"]}, "host_crystal": {"primitive_cell_Å": ["0.0000 2.7221 -2.7221", "-2.7221 -2.7221 0.0000", "0.0000 2.7221 2.7221"], "supercell_matrix": [[-3, -6, -3], [-3, 0, 3], [-3, 0, -3]], "nearest_image_Å": 16.3, "means_over_directions_in_HSE06": {"optical_permittivity": 11.22, "static_permittivity": 11.2}, "masses_of_one_band_and_valley_in_HSE06": {"electron": {"density_of_states": 0.32, "harmonic_mean": 0.26}, "hole": {"density_of_states": 0.57, "harmonic_mean": 0.22}}}, "notes_on_the_results": {"notes_with_values_in_HSE06_unless_they_name_another_method": ["Au_Si–In_Si(0) has parallel spins that are shared among several atoms, which a hybrid's single determinant may favour too much.", "In the search for starts Au_Si–In_Si(0) had another spin within 0.1 eV, so its spin is undecided.", "In HISS the range of the hole's barrier includes an extension from a point at which two orbitals seem to mix, which tends to be too high.", "In HISS the curves leave out one or more points at or between the minima, from where the energy or slope breaks from their trend, so barriers beyond that are less sure.", "In r²SCAN the level stops moving along the line before it reaches the valence band. An excited state, which an extended curve may follow, or other motions could still take it there, so this doesn't show that holes are captured slowly.", "In r²SCAN part of the carrier's orbital lies far from the defect's middle, so its values may depend on the cell's size."]}, "run_times": ["HSE06 relaxation and search for lower electronic states in our DFT code, 3 runs (216 atoms): 35 to 45 s each on one H100.", "HSE06 in our DFT code: both charges' relaxations, the points of both curves, and the searches for lower electronic states (216 atoms): 366 s on one H100.", "HSE06 relaxation of the perfect supercell, and band edges in the primitive cell, in our DFT code (216 atoms): 14 s on one H100.", "HSE06 electron–phonon couplings with the band edges in our DFT code (216 atoms): 340 s on one H100.", "DD-r²SCAN in our DFT code: both charges' relaxations, the points of both curves, and the searches for lower electronic states (216 atoms): 724 s on one H100.", "DD-r²SCAN relaxation of the perfect supercell, and band edges in the primitive cell, in our DFT code (216 atoms): 18 s on one H100.", "HISS in our DFT code: both charges' relaxations, the points of both curves, and the searches for lower electronic states (216 atoms): 425 s on one H100.", "HISS relaxation of the perfect supercell, and band edges in the primitive cell, in our DFT code (216 atoms): 37 s on one H200.", "r²SCAN in our DFT code: both charges' relaxations, the points of both curves, and the searches for lower electronic states (216 atoms): 5,392 s on 32 vCPUs (Intel Xeon).", "r²SCAN relaxation of the perfect supercell, and band edges in the primitive cell, in our DFT code (216 atoms): 38 s on 32 vCPUs (AMD EPYC)."]}